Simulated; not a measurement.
{"formula": "NaCN2H", "space_group": "Pbcm", "property": "Bader charges", "method": {"name": "r²SCAN, with Bader's analysis of the density", "program": "our DFT code", "known_error": "In our tests on over 100 crystals, our DFT code's and VASP's mean charges of an element differed by 0.01 e in the median, and by about 0.3 e at most, in perchlorates, where our DFT code's match a calculation with all the electrons."}, "notes": ["Sites are numbered by element in the order of the structure's list, and are given only where an element's atoms differ by 0.05 e or more.", "A Bader charge is not an oxidation state: in a salt it's usually smaller, and in an alloy it also counts how the atoms share the space.", "Our own script averages the atoms' charges, and gives any maximum of the density on a bond between two like atoms of a non-metal or metalloid to those atoms.", "The remaining notes are on the crystal's structure and ground state.", "The gap in r²SCAN is typically 20 to 30% too narrow, by our tests."], "structure": {"cell": {"a": 3.461, "b": 10.395, "c": 6.424}, "sites": [["Na", "4c", 0.2326, 0.25, 0], ["C", "4d", 0.1964, 0.5494, 0.25], ["N", "4d", 0.119, 0.4299, 0.25], ["N", "4d", 0.2946, 0.6593, 0.25], ["H", "4d", 0.1712, 0.9133, 0.25]], "relaxed_in": "r²SCAN", "starting_structure": "a measured one from the Crystallography Open Database"}, "values": {"mean_charges_e": {"Na": 0.88, "C": 1.73, "N": -1.52, "H": 0.43}, "charges_of_unlike_sites_e": {"N1": -1.46, "N2": -1.58}, "mean_basin_volumes_Å3": {"Na": 8.7, "C": 7.0, "N": 19.3, "H": 3.6}}, "ground_state": {"method": "r²SCAN", "program": "our DFT code", "energy_above_hull_meV_per_atom": 41, "magnetic_order": "none"}, "run_times": {"this_property": ["Our DFT code, r²SCAN single point with Bader charges (20 atoms, 162 k-points): 19 s on 4 vCPUs (AMD EPYC)."]}}